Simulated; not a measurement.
{"formula": "GeSi", "space_group": "F-43m", "property": "point defect", "of": {"defect": "Au on Si's site"}, "method": {"name": "r²SCAN supercell at one k-point, searched from several starting structures in PBEsol, corrected for its size, and set against HSE06's band edges, with the energies of the states that are stable or nearly so from a larger supercell of 128 atoms", "program": "VASP 6.6.1, with our DFT code for the band edges and the permittivity, and pydefect 0.10.1 for the correction", "known_error": "Twenty-nine levels of Ti to Cu, nearly all in tetrahedral semiconductors, were 0.2 eV from measured ones on average, but both in gaps of over 3.5 eV were 0.8 too high; formation energies were 0.5 eV off for Schottky and Frenkel pairs, nearly all in halides, and a like calculation of neutral oxygen vacancies was 0.8 eV off; those tests had no larger supercell and no 4d or 5d guest."}, "notes": ["Where Au has a partly filled d or f shell, its levels are less sure, since r²SCAN misplaces such a shell.", "Spin–orbit coupling is left out, though it is strong in the 5d shell of Au, so any level or spin that involves that shell is less sure."], "caution": "Some of these results are doubtful; see the notes after them.", "values": {"host_band_gap_eV": 1.1, "stable_charges": [0, -1], "further_charges_may_be_stable": true, "transition_levels": [{"charges": "0/-1", "above_valence_band_eV": 0.62, "below_conduction_band_eV": 0.48}], "formation_energy_with_fermi_level_at_valence_band_top_eV": {"0": 1.54, "-1": 2.16, "-2": 3.39, "-3": 5.01}, "formation_energy_with_fermi_level_in_mid_gap_eV": 1.54, "growth_for_these_energies": {"favours_the_defect": "most", "chemical_potentials_from_elements_at_0_K_eV": {"Au": -0.02, "Si": 0.0}, "in_equilibrium_with": ["the phases into which the crystal would decompose, in its place", "elemental Si", "solid Au₄Si from OQMD"]}, "unpaired_electrons": {"0": 1, "-1": 0}, "capture_of_a_carrier": {"charge_before": -1, "captures": "hole", "zero_phonon_line_eV": 0.62, "relaxation_energy_eV": 0.15, "mean_phonon_energy_meV": 29, "huang_rhys_factor": 5.3, "classical_barrier_to_nonradiative_capture_eV": 0.35, "emission_peak_if_radiative_eV": 0.46, "emission_width_at_300_K_eV": 0.22}}, "structure": {"cell": {"a": 5.545}, "sites": [["Ge", "4a", 0, 0, 0], ["Si", "4c", 0.25, 0.25, 0.25]], "relaxed_in": "r²SCAN", "starting_structure": "a calculated one from the Materials Project"}, "ground_state": {"method": "r²SCAN", "program": "our DFT code", "energy_above_hull_meV_per_atom": 13, "magnetic_order": "none"}, "notes_on_the_results": {"notes": ["Charges from +1 to −3 were calculated, in a supercell of 54 atoms whose images lie 11.8 Å apart. There, at one mean-value k-point, away from Γ, VASP relaxed 18 defect structures with PBEsol, and then, with r²SCAN, the best at each charge that the defect held. A relaxation stops, often at its first step in the second functional, once it is predicted to gain under 4 meV more in the first or 8 meV in the second, and that gain is counted. One that runs out of steps may have up to 50 meV left. The size correction (after Kumagai and Oba) uses a static permittivity of 13.0.", "Aligned by the mean electrostatic potential, HSE06's valence-band top lies 0.20 eV below r²SCAN's, and its conduction-band bottom 0.13 eV above r²SCAN's, whose gap is 0.78 eV with the supercell's settings. Unless it is said below, a deep level stays put while those edges move, so its depth changes by that edge's shift.", "With r²SCAN, VASP also relaxed the states that are stable or nearly so in a larger supercell, of 128 atoms whose images lie 15.7 Å apart, and corrected them likewise. That changed their energies by +0.19 eV at +1, +0.22 eV at 0, +0.25 eV at 0 with the hole trapped, +0.21 eV at −1 and +0.02 eV at −2. The results include those changes, while the structures, the relaxation that follows a capture and any other state's energy are the first cell's. Counting from the valence-band top, the first cell alone gave (+1/0) unsettled at 0.30 eV; (0/−1) at 0.63 eV. Not all of that is settled. A still larger cell might move the formation energy by up to as much again, either way.", "It isn't clear whether one of its orbitals shifts with a band edge from r²SCAN to HSE06, which leaves its donor level (between 0.77 and 1.10 eV below the conduction-band bottom) unsettled.", "At a charge of −1, it has 4 Ge at 2.40 to 2.45 Å, where Si had 4 Ge at 2.40 Å. At a charge of 0, with one unpaired electron and 57% of the atoms' spin on one Au and three Ge, it has 4 Ge at 2.41 to 2.50 Å, where Si had 4 Ge at 2.40 Å. At a charge of +1, it has 4 Ge at 2.42 to 2.54 Å, where Si had 4 Ge at 2.40 Å.", "These energies put the crystal 13 meV per atom above its competing phases of other formulas, which is within the functional's error, so it is taken as level with them, which narrows the chemical potentials' range or fixes them.", "At a charge of −1 the defect can capture a hole from the valence-band top, which frees 0.62 eV. The atoms then move, by 2.3 amu^½ Å in mass-weighted distance, and give 0.15 eV to phonons, so the emission peaks at 0.46 eV. By the forces that set off that motion, the phonons' mean energy is 29 meV, and so the Huang–Rhys factor is 5.3. That makes the band 0.16 eV wide at half its height in the cold, and 0.22 eV at 300 K. The two states' parabolas cross 0.35 eV up, which is the classical barrier to capture without light. Any error in HSE06's gap passes into these energies. Stiff modes rule the phonons' mean energy, so the Huang–Rhys factor is a lower bound. This isn't the light of a transition within Au's own d or f shells, which wasn't calculated. In our tests in GaN, this method's emission peaks were 0.15 to 0.9 eV too low.", "The energy at a charge of +1 turns on whether one of its orbitals shifts with a band edge from r²SCAN to HSE06, so neither that nor its levels are settled. Whether a charge more positive than 0 is stable isn't known, since that turns on an energy that this method can't give.", "These numbers aren't settled, and are only for information. With the Fermi level at the valence-band top, the formation energy came out at 1.22 eV at a charge of +1. Counted from the valence-band top, the runs put the level (+1/0) at 0.33 eV.", "At a charge of −2, where it isn't stable, the last carriers may be the band's own, which only so small a cell holds near the defect. Each charge's spin was chosen at a k-point that splits degenerate levels, and in PBEsol unless another came close there, so a higher one may be the true one. Only the nearest neighbours are listed, so longer bonds may be left out.", "Another form of this crystal is 5 meV per atom lower, so this one may be unstable to a distortion that this supercell can't hold.", "The functionals r²SCAN, HSE06 and DD-RSH-CAM agree that this defect can turn negative (an acceptor level), but not on whether it can also turn positive (a donor level): in r²SCAN it is stable at a charge of 0 and −1; in HSE06 and DD-RSH-CAM at +1, 0 and −1. A level counts here however deep it is, and needn't dope the crystal. In r²SCAN a state at a disputed charge isn't counted, so that difference may not be real. Further charges may be stable in r²SCAN. Of the levels that can be compared, (0/−1) differs most: r²SCAN, HSE06 and DD-RSH-CAM put it 56%, 59% and 65% of the way up their gaps, and differ by 9% of the gap. These results aren't independent: each hybrid starts from r²SCAN's structures and spins and tries no other charge, and r²SCAN takes HSE06's band edges.", "Across a series of dopants on Si's site in this crystal, r²SCAN, HSE06 and DD-RSH-CAM mostly agree on the trend of the levels that all three give as values. Among 7 dopants, 18 pairs of those levels have the same charges and lie at least 5% of the gap apart in some functional, and all three put 15 of these pairs in the same order. That leaves out any level that one of them doesn't settle, on which they may agree less. On whether a dopant can turn positive, negative, both or neither anywhere in the gap, they agree for 11 of the 14 whose stable charges all three give.", "The remaining notes are on the crystal's structure and ground state.", "At its size, the gap in r²SCAN is typically 20 to 40% too narrow, by our tests, and can be under half the real one."]}, "run_times": {"this_property": ["Our DFT code, r²SCAN single point (2 atoms, 6×6×6 k-mesh): 2 s on 4 vCPUs (AMD EPYC 9R05).", "Our DFT code, HSE06 single point with band energies (2 atoms, 7×7×7 k-mesh, bands at 3 k-points): 6 s on 16 vCPUs (AMD EPYC).", "Our DFT code, r²SCAN single point with band energies (2 atoms, 432 k-points, bands at 4 k-points): 3 s on 4 vCPUs (Intel Xeon 6975P-C).", "Our DFT code, r²SCAN DFPT Γ-point phonons, permittivity and Born charges with their ground state (2 atoms, 7×7×7 k-mesh, 10×10×10 k-mesh for the density and further k-points of its own for the field's response): 12 s on 4 vCPUs (Intel Xeon 6975P-C).", "pydefect, finite-size charge corrections, 30 runs: 2 to 4 s each on 4 vCPUs (AMD EPYC), summing to 69 s.", "Its runs, timed or not, include those on the perfect crystal, and any on an element, but not those behind its hull of competing phases."]}}